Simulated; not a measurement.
{"series": "Wet etching by HF, with no further water molecules: Si(OH)₃ bound to a bridging C", "what_changes": "the group that leaves", "about": "These values are gathered from the members' own records, and the series may have further members that aren't given here. A pair of members is compared in the methods that have both. The methods disagree on it if two put it in opposite orders, each by more than any stated margin, and it's otherwise too close to tell if one is within that margin. Signs are counted likewise. A percentage is null where the mean size is within the margin. Agreement between methods doesn't show that they're right.", "quantities": [{"quantity": "the free-energy barrier at 25 °C, in kJ/mol, as the largest rise from the separate reactants, their complex or an intermediate", "methods_and_checks": ["Each cluster is a free molecule, whose name gives the bond that breaks after a dash, or as atoms 1 and 2 of its SMILES, and one step's rate isn't a film's etch rate. The functionals' values are def2-TZVPD single points by PySCF 2.15.1, in SMD water unless another continuum is named, on B3LYP-D4's structures, which a learned potential proposed, and with B3LYP-D4's vibrations. Any CCSD(T) is Psi4 1.11's DLPNO, with MP2's correction to the basis limit and ωB97M-V's solvation. The separate reactants are the cluster alone, and the etchant with its waters, each at 1 mol/L but for water, which is pure. Every method's barrier is along the path whose top is the lowest found by ωB97M-V, though it may start from a minimum beside that path, and every method's highest free energy is on that same path, which needn't be the lowest by the other methods. These calculations missed their check against measurements. ωB97M-V's barriers are 13 kJ/mol (17%) off on average for molecules in water, and order 49 of 53 clearly different pairs rightly, but its differences are about as far off as the measured ones are large. Against films' etch rates it's 27 kJ/mol (30%) off for Si, Ge and their compounds, and 44 (54%) too low for metals' oxides. It orders only 24 of 35 clear pairs of films rightly, and wrongly makes nitride faster than silica in dilute HF, and Ge slower than Si in H₂O₂."], "members": [{"member": "Si(OH)₃–CH₃", "note": "Associative.", "ωB97M-V": 158.1, "PBE0-D3(BJ)": 152.4, "r²SCAN-D4": 140.5, "LC-ωPBE-D3(BJ)": 159.8, "CCSD(T)": 167.0, "ωB97M-V in C-PCM": 163.4}, {"member": "Si(OH)₃–CH₂SiH₃", "note": "Associative.", "ωB97M-V": 156.1, "PBE0-D3(BJ)": 151.3, "r²SCAN-D4": 138.9, "LC-ωPBE-D3(BJ)": 157.7, "CCSD(T)": 166.0, "ωB97M-V in C-PCM": 159.4}], "agreement": {"margin": 4.0, "all methods": {"on_each_member's_sign": {"agree": 2, "disagree": 0}, "on_each_pair's_order": {"agree": 0, "disagree": 0, "too_close_to_tell": 1}}, "PBE0-D3(BJ) against ωB97M-V": {"on_each_member's_sign": {"agree": 2, "disagree": 0}, "on_each_pair's_order": {"agree": 0, "disagree": 0, "too_close_to_tell": 1}, "mean_difference": -5.25, "mean_absolute_difference_as_percent_of_the_mean_size": 3.3, "mean_absolute_difference_in_changes_between_members_as_percent_of_their_mean_size": null}, "r²SCAN-D4 against ωB97M-V": {"on_each_member's_sign": {"agree": 2, "disagree": 0}, "on_each_pair's_order": {"agree": 0, "disagree": 0, "too_close_to_tell": 1}, "mean_difference": -17.4, "mean_absolute_difference_as_percent_of_the_mean_size": 11.1, "mean_absolute_difference_in_changes_between_members_as_percent_of_their_mean_size": null}, "LC-ωPBE-D3(BJ) against ωB97M-V": {"on_each_member's_sign": {"agree": 2, "disagree": 0}, "on_each_pair's_order": {"agree": 0, "disagree": 0, "too_close_to_tell": 1}, "mean_difference": 1.65, "mean_absolute_difference_as_percent_of_the_mean_size": 1.1, "mean_absolute_difference_in_changes_between_members_as_percent_of_their_mean_size": null}, "CCSD(T) against ωB97M-V": {"on_each_member's_sign": {"agree": 2, "disagree": 0}, "on_each_pair's_order": {"agree": 0, "disagree": 0, "too_close_to_tell": 1}, "mean_difference": 9.4, "mean_absolute_difference_as_percent_of_the_mean_size": 6.0, "mean_absolute_difference_in_changes_between_members_as_percent_of_their_mean_size": null}, "ωB97M-V in C-PCM against ωB97M-V": {"on_each_member's_sign": {"agree": 2, "disagree": 0}, "on_each_pair's_order": {"agree": 0, "disagree": 0, "too_close_to_tell": 1}, "mean_difference": 4.3, "mean_absolute_difference_as_percent_of_the_mean_size": 2.7, "mean_absolute_difference_in_changes_between_members_as_percent_of_their_mean_size": null}}}, {"quantity": "the path's highest free energy above the separate reactants at 25 °C, in kJ/mol", "methods_and_checks": ["Each cluster is a free molecule, whose name gives the bond that breaks after a dash, or as atoms 1 and 2 of its SMILES, and one step's rate isn't a film's etch rate. The functionals' values are def2-TZVPD single points by PySCF 2.15.1, in SMD water unless another continuum is named, on B3LYP-D4's structures, which a learned potential proposed, and with B3LYP-D4's vibrations. Any CCSD(T) is Psi4 1.11's DLPNO, with MP2's correction to the basis limit and ωB97M-V's solvation. The separate reactants are the cluster alone, and the etchant with its waters, each at 1 mol/L but for water, which is pure. Every method's barrier is along the path whose top is the lowest found by ωB97M-V, though it may start from a minimum beside that path, and every method's highest free energy is on that same path, which needn't be the lowest by the other methods. These calculations missed their check against measurements. ωB97M-V's barriers are 13 kJ/mol (17%) off on average for molecules in water, and order 49 of 53 clearly different pairs rightly, but its differences are about as far off as the measured ones are large. Against films' etch rates it's 27 kJ/mol (30%) off for Si, Ge and their compounds, and 44 (54%) too low for metals' oxides. It orders only 24 of 35 clear pairs of films rightly, and wrongly makes nitride faster than silica in dilute HF, and Ge slower than Si in H₂O₂."], "members": [{"member": "Si(OH)₃–CH₃", "ωB97M-V": 158.1, "PBE0-D3(BJ)": 152.4, "r²SCAN-D4": 140.2, "LC-ωPBE-D3(BJ)": 159.8, "CCSD(T)": 167.0, "ωB97M-V in C-PCM": 163.4}, {"member": "Si(OH)₃–CH₂SiH₃", "ωB97M-V": 156.1, "PBE0-D3(BJ)": 151.3, "r²SCAN-D4": 138.9, "LC-ωPBE-D3(BJ)": 157.7, "CCSD(T)": 166.0, "ωB97M-V in C-PCM": 159.4}], "agreement": {"margin": 4.0, "all methods": {"on_each_member's_sign": {"agree": 2, "disagree": 0}, "on_each_pair's_order": {"agree": 0, "disagree": 0, "too_close_to_tell": 1}}, "PBE0-D3(BJ) against ωB97M-V": {"on_each_member's_sign": {"agree": 2, "disagree": 0}, "on_each_pair's_order": {"agree": 0, "disagree": 0, "too_close_to_tell": 1}, "mean_difference": -5.25, "mean_absolute_difference_as_percent_of_the_mean_size": 3.3, "mean_absolute_difference_in_changes_between_members_as_percent_of_their_mean_size": null}, "r²SCAN-D4 against ωB97M-V": {"on_each_member's_sign": {"agree": 2, "disagree": 0}, "on_each_pair's_order": {"agree": 0, "disagree": 0, "too_close_to_tell": 1}, "mean_difference": -17.5, "mean_absolute_difference_as_percent_of_the_mean_size": 11.2, "mean_absolute_difference_in_changes_between_members_as_percent_of_their_mean_size": null}, "LC-ωPBE-D3(BJ) against ωB97M-V": {"on_each_member's_sign": {"agree": 2, "disagree": 0}, "on_each_pair's_order": {"agree": 0, "disagree": 0, "too_close_to_tell": 1}, "mean_difference": 1.65, "mean_absolute_difference_as_percent_of_the_mean_size": 1.1, "mean_absolute_difference_in_changes_between_members_as_percent_of_their_mean_size": null}, "CCSD(T) against ωB97M-V": {"on_each_member's_sign": {"agree": 2, "disagree": 0}, "on_each_pair's_order": {"agree": 0, "disagree": 0, "too_close_to_tell": 1}, "mean_difference": 9.4, "mean_absolute_difference_as_percent_of_the_mean_size": 6.0, "mean_absolute_difference_in_changes_between_members_as_percent_of_their_mean_size": null}, "ωB97M-V in C-PCM against ωB97M-V": {"on_each_member's_sign": {"agree": 2, "disagree": 0}, "on_each_pair's_order": {"agree": 0, "disagree": 0, "too_close_to_tell": 1}, "mean_difference": 4.3, "mean_absolute_difference_as_percent_of_the_mean_size": 2.7, "mean_absolute_difference_in_changes_between_members_as_percent_of_their_mean_size": null}}}, {"quantity": "the free energy of the whole reaction with the neutral reagent, between separate molecules with no explicit water at 25 °C, in kJ/mol", "methods_and_checks": ["Each cluster is a free molecule, whose name gives the bond that breaks after a dash, or as atoms 1 and 2 of its SMILES, and one step's rate isn't a film's etch rate. The functionals' values are def2-TZVPD single points by PySCF 2.15.1, in SMD water unless another continuum is named, on B3LYP-D4's structures, which a learned potential proposed, and with B3LYP-D4's vibrations. Any CCSD(T) is Psi4 1.11's DLPNO, with MP2's correction to the basis limit and ωB97M-V's solvation. The separate reactants are the cluster alone, and the etchant with its waters, each at 1 mol/L but for water, which is pure.", "Against eight measured equilibria, ωB97M-V's net reactions are 28 kJ/mol (109%) too favourable for the four in which HF replaces a borate's OH, and 6 (47%) off on average for the rest.", "Against the NBS tables (Wagman et al., J. Phys. Chem. Ref. Data 11, Suppl. 2, 1982), ωB97M-V in SMD hydrates a lone HF 14 kJ/mol (43%) too weakly, and a water 4 kJ/mol (16%) too strongly, which by itself makes the side with HF too high."], "members": [{"member": "Si(OH)₃–CH₃", "ωB97M-V": -133.4, "PBE0-D3(BJ)": -126.5, "r²SCAN-D4": -139.9, "LC-ωPBE-D3(BJ)": -127.5, "CCSD(T)": -135.2, "ωB97M-V in C-PCM": -139.3}, {"member": "Si(OH)₃–CH₂SiH₃", "ωB97M-V": -129.9, "PBE0-D3(BJ)": -123.0, "r²SCAN-D4": -136.6, "LC-ωPBE-D3(BJ)": -122.5, "CCSD(T)": -131.2, "ωB97M-V in C-PCM": -133.5}], "agreement": {"margin": 4.0, "all methods": {"on_each_member's_sign": {"agree": 2, "disagree": 0}, "on_each_pair's_order": {"agree": 0, "disagree": 0, "too_close_to_tell": 1}}, "PBE0-D3(BJ) against ωB97M-V": {"on_each_member's_sign": {"agree": 2, "disagree": 0}, "on_each_pair's_order": {"agree": 0, "disagree": 0, "too_close_to_tell": 1}, "mean_difference": 6.9, "mean_absolute_difference_as_percent_of_the_mean_size": 5.2, "mean_absolute_difference_in_changes_between_members_as_percent_of_their_mean_size": null}, "r²SCAN-D4 against ωB97M-V": {"on_each_member's_sign": {"agree": 2, "disagree": 0}, "on_each_pair's_order": {"agree": 0, "disagree": 0, "too_close_to_tell": 1}, "mean_difference": -6.6, "mean_absolute_difference_as_percent_of_the_mean_size": 5.0, "mean_absolute_difference_in_changes_between_members_as_percent_of_their_mean_size": null}, "LC-ωPBE-D3(BJ) against ωB97M-V": {"on_each_member's_sign": {"agree": 2, "disagree": 0}, "on_each_pair's_order": {"agree": 0, "disagree": 0, "too_close_to_tell": 1}, "mean_difference": 6.65, "mean_absolute_difference_as_percent_of_the_mean_size": 5.1, "mean_absolute_difference_in_changes_between_members_as_percent_of_their_mean_size": null}, "CCSD(T) against ωB97M-V": {"on_each_member's_sign": {"agree": 2, "disagree": 0}, "on_each_pair's_order": {"agree": 0, "disagree": 0, "too_close_to_tell": 1}, "mean_difference": -1.55, "mean_absolute_difference_as_percent_of_the_mean_size": 1.2, "mean_absolute_difference_in_changes_between_members_as_percent_of_their_mean_size": null}, "ωB97M-V in C-PCM against ωB97M-V": {"on_each_member's_sign": {"agree": 2, "disagree": 0}, "on_each_pair's_order": {"agree": 0, "disagree": 0, "too_close_to_tell": 1}, "mean_difference": -4.75, "mean_absolute_difference_as_percent_of_the_mean_size": 3.6, "mean_absolute_difference_in_changes_between_members_as_percent_of_their_mean_size": null}}}]}